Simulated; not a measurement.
{"fragment": "SiHF2", "formula": "SiHF2", "face": "C49-TiSi₂(021)", "about": "Part of a network of reactions for the thermal atomic layer deposition of TiSi2 on itself. The slab was cut from the crystal at rev-vdW-DF2's lattice (a = 3.537, b = 13.585, c = 3.572 Å), and is 8.6 Å thick, with its lowest 56% of atoms held and Si outermost. In rev-vdW-DF2 it had the lowest surface energy, by only 0.1%, of 34 endings of 9 low-index faces that aren't polar, each in its smallest cell, at chemical potentials midway between those of the film's equilibria with its two neighbouring solids. In rev-vdW-DF2's tests of this slab with Cl, CO and an adatom, a finer k-mesh than the energies' moved an energy of adsorption by up to 0.010 eV (0.7%), a wider cell (where the site was the same) by 0.01 eV (0.8%), and more held layers by 0.04 eV (3.3%), where the percentages are of those energies' mean size. By rev-vdW-DF2's static energies this ending would take up more Si even at the film's Si-poor limit, so a lone fragment here binds to a face that would probably be partly covered. The solid TiSi2 of a cycle's reactions is the usual form, against which this one's static energy is -0.015 eV an atom in rev-vdW-DF2. The film is taken to be this form of the crystal, though it may grow in another, or be amorphous.", "method": "Plane-wave PAW DFT. rev-vdW-DF2 made the structures and vibrations, from starts that learned potentials proposed, and r²SCAN+rVV10, optB88-vdW and RPBE are single points on those structures. optB88-vdW is close kin to rev-vdW-DF2, so their agreement shows little, and RPBE has no dispersion, so it binds large fragments too weakly. A star marks what is adsorbed. Each fragment is alone in its cell on a clean face, where a film that grows is crowded and rough. Energies are electronic, with no zero-point energy unless they say so. The slab is Ti30Si60, with its lowest 50 atoms held, in a cell of 1.36 nm² by 25 Å, with a dipole correction. Its k-mesh is 2×2 shifted for structures and 3×3 for energies, which are extrapolated from a Gaussian smearing of 0.2 eV. Each energy had a search for lower electronic states. rev-vdW-DF2's also tested for a magnet, and the other methods have spin only where it found one. Free molecules and solids were relaxed in rev-vdW-DF2 too, in cells and meshes of their own, and each method has one cutoff for them and the slab. Atoms count as bonded within 1.22 times the sum of their covalent radii plus 0.1 Å, and hollows of different stacking aren't told apart. Wavenumbers are with the slab held still, so by the reduced mass the stretch of a bond to one of its atoms is too low, by up to about half where that atom is much the lighter.", "search": "The learned potential PET-MAD relaxed 112 starts, which were made by docking it at random sites. It then tried 64 changes to the lowest. Another learned potential relaxed 144 more starts. DFT relaxed 5 of the proposed structures.", "known_errors": ["Against 9 binding energies of H, O and small molecules on Ru, Rh and Ir, derived from measurements, the mean absolute error was 0.33 eV (29% of the mean size) in rev-vdW-DF2, 0.49 (43%) in r²SCAN+rVV10, 0.33 (29%) in optB88-vdW and 0.29 (25%) in RPBE. In rev-vdW-DF2, all of them were too strong. RPBE's error is mostly that of NH₃ and two alkanes, which it binds too weakly or not at all. In rev-vdW-DF2, 7 differences between them of over 0.2 eV (0.61 on average) were 25% off, and 100% had the right sign. So rev-vdW-DF2 missed our pass mark (0.2 eV and 25%, with differences under 50% off and 85% right in sign). Trends between faces are barely tested. No measured case had a halogen, a precursor or a large ligand, or was on Mo or a compound.", "A random 75 early fragments were searched again, about three times as hard and from another seed. In rev-vdW-DF2 that found a state over 0.1 eV lower (3% of a mean formation energy) in 6 of them, by at most 0.8 eV. The larger ones among them had had about 50 to 65 starts on PET-MAD, where later ones have 112."], "first_starts_that_became_something_else_on_PET-MAD": {"SiHF* + F*": 10, "SiF2* + H*": 5}, "formation_energy_eV": {"reaction": "2 HF(g) + SiH4(g) → SiHF2* + 2.5 H2(g)", "rev-vdW-DF2": -3.19, "r²SCAN+rVV10": -3.41, "optB88-vdW": -3.26, "RPBE": -2.4, "range": "1.01 eV, 33% of their mean size (0.22 eV without RPBE)", "signs": "agree"}, "in_rev-vdW-DF2": {"bonded": "Si to 1 Si and 1 Ti; H to 1 Ti", "bonds_to_the_slab_Å": {"Si2–Si(s)": [2.29], "Si2–Ti(s)": [2.84], "H3–Ti(s)": [1.94]}, "own_bonds_Å": {"F1–Si2": 1.6, "Si2–H3": 1.56, "Si2–F4": 1.6}, "bader_charge_e": -0.44, "bader_charges_e": {"F1": -0.85, "Si2": 1.95, "H3": -0.68, "F4": -0.85}, "work_function_eV": {"clean": 4.95, "with_it": 5.1}, "d_band_centre_of_the_bonded_atoms_when_clean_eV": 1.01, "largest_move_of_a_slab_atom_Å": 0.29, "wavenumbers_cm-1": "44 89 102 159 169 303 362 627 826 889 1194 1760", "poses_and_their_eV_above_it_on_the_structures_mesh": [["Si to 1 Si and 1 Ti; H to 1 Ti", 0.0], ["Si to 1 Si", 0.1], ["Si to 1 Si", 0.16], ["Si to 1 Si and 1 Ti; H to 1 Ti", 0.44]], "structure_Å": "F1 0.00 0.00 2.41; Si2 -0.92 0.88 1.44; H3 0.05 2.00 0.97; F4 -1.93 1.68 2.40; Ti(s) 0.05 2.01 -0.97; Si(s) -1.83 -0.17 -0.37"}, "run_times": ["a search for a fragment's poses with the learned potential PET-MAD (94 atoms): 554 s on 16 vCPUs (AMD EPYC).", "relaxations with a learned potential, and not DFT (94 atoms): 20 s on one shared H100.", "rev-vdW-DF2 relaxation of a slab, 6 runs (90 to 94 atoms): 52 to 303 s each on 16 vCPUs (AMD EPYC, Intel Xeon).", "rev-vdW-DF2 single point on a slab, with a search for lower electronic states, 4 runs (90 to 94 atoms): 31 to 640 s each on 16 vCPUs (AMD EPYC, Intel Xeon).", "r²SCAN+rVV10 single point on a slab, with a search for lower electronic states, 2 runs (90 to 94 atoms): 119 to 203 s each on 16 vCPUs (AMD EPYC, Intel Xeon).", "optB88-vdW single point on a slab, with a search for lower electronic states, 2 runs (90 to 94 atoms): 33 to 38 s each on 16 vCPUs (AMD EPYC).", "RPBE single point on a slab, with a search for lower electronic states, 2 runs (90 to 94 atoms): 41 to 44 s each on 16 vCPUs (AMD EPYC).", "rev-vdW-DF2 force constants of an adsorbate by finite differences in the DFT code (94 atoms): 299 s on 16 vCPUs (AMD EPYC)."]}